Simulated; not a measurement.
{"formula": "Ba2HfTiO6", "space_group": "P4mm", "property": "large polarons", "method": {"name": "r²SCAN, by Fröhlich's model and Feynman's solution of it, from the band masses, the Born charges and the vibrations at Γ", "program": "dft", "known_error": "In our tests on six simple semiconductors and halides, the electrons' coupling lay within 20% of the value that follows from measurements in five (listed by Devreese, arXiv:cond-mat/0004497) and was half of it in CuCl (whose measured phonon we took from memory), and holes, edges of d or f bands and compounds of Pb, Bi or Po weren't tested."}, "notes": ["Spin–orbit coupling is left out. Where an edge is made of the levels of Hf, other than s levels, it can change that carrier's mass severalfold, and the other values change with the mass.", "Masses are in electron masses, at the polar phonons' energy from each band edge, and α is the Fröhlich coupling. The model leaves out short-range forces, which can trap a carrier whatever its α.", "The remaining notes are on the crystal's structure and ground state.", "The gap in r²SCAN is typically 20 to 30% too narrow, by our tests."], "structure": {"cell": {"a": 5.75, "c": 4.173}, "sites": [["Ba", "2c", 0.5, 0, 0], ["Hf", "1a", 0, 0, 0.4912], ["Ti", "1b", 0.5, 0.5, 0.529], ["O", "1a", 0, 0, 0.9874], ["O", "1b", 0.5, 0.5, 0.9613], ["O", "4d", 0.257, 0.257, 0.4826]], "relaxed_in": "r²SCAN", "starting_structure": "a calculated one, made by putting other elements into a structure from the Materials Project or the Crystallography Open Database and relaxing it with the learned potential PET-OMat"}, "values": {"electron_frohlich_coupling": 2.45, "electron_polaron_binding_meV": 183, "electron_polaron_mass_m_e": 1.4, "hole_frohlich_coupling": 3.58, "hole_polaron_binding_meV": 271, "hole_polaron_mass_m_e": null, "mean_longitudinal_polar_phonon_meV": 73}, "ground_state": {"method": "r²SCAN", "program": "dft", "energy_above_hull_meV_per_atom": 2, "magnetic_order": "none"}, "notes_on_the_results": {"notes": ["ε∞ is 4.77 and ε₀ is 45.2, and 1/ε∞ − 1/ε₀, as a mean over directions, is 0.187. The longitudinal polar modes that screen most lie between 45 and 89 meV.", "Electrons, at Γ: the conductivity mass is 0.78, and α uses ⟨√m⟩² = 0.90. Summed over the polar modes, α is 2.45, and with a mean phonon of 72 meV the length √(ħ/2mω) is 7.6 Å. The polaron is bound by 183 meV, and its mass is 1.4. With the band's anisotropy, the coupling adds to the polaron's mass, to first order, as α = 3.00 would in a round band. By direction and band, the masses run from about 0.52 to 5.3 or more, so one mass stands for them only roughly.", "Holes, at Z: the conductivity mass is 1.6, and α uses ⟨√m⟩² = 1.9. Summed over the polar modes, α is 3.58, and with a mean phonon of 72 meV the length √(ħ/2mω) is 5.3 Å. The polaron is bound by 271 meV, and its mass is 5.2. With the band's anisotropy, the coupling adds to the polaron's mass, to first order, as α = 4.88 would in a round band. By direction and band, the masses run from about 0.89 to 27 or more, so one mass stands for them only roughly. So heavy a carrier, with so short a length, may really be a small polaron, which this model doesn't describe. Many carriers would lie further from the edge than the band was followed, so the conductivity mass and the polaron's mass are rough. The band is no ellipsoid, and by a rough estimate its warping could change the polaron's mass by over a fifth. So the polaron's mass counts as no value. At Γ the valence bands are within 0.05 eV of this edge, which a parabola with that conductivity mass wouldn't be, so the holes' values are rough.", "Each band within 0.12 eV of an edge is calculated out to 0.4 Å⁻¹ from it, and interpolated smoothly between the calculated directions. The conductivity mass is from the carriers' mean squared speed in those bands, by Boltzmann's weights. Their kT is set to two fifths of the phonons' energy, so that a parabolic band's current would be carried at that energy.", "For the coupling and the range of masses, a band is taken as a parabola in each direction, which understates α and the polaron's mass where it flattens further out. Where it doesn't reach the phonons' energy, the parabola is fitted where it comes nearest to that, and is rough. In the coupling, a split-off band counts by its Boltzmann factor at 300 K, or is left out if it's over 0.04 eV away and flat in some direction. A polaron's mass is the conductivity mass times the factor that Feynman's whole solution gives for the ellipsoid that best fits its band."]}, "run_times": {"this_property": ["r²SCAN DFPT Γ-point phonons, permittivity and Born charges with their ground state (10 atoms, 175 k-points, further k-points of its own for the field's response): 68 s on 4 vCPUs (AMD EPYC 9R45).", "r²SCAN single point with band energies, 2 runs (10 atoms, 72 k-points, bands at 49 k-points): 14 to 15 s each on 4 vCPUs (Intel Xeon).", "r²SCAN single point with band energies (10 atoms, 72 k-points, bands at 169 k-points): 55 s on 4 vCPUs (Intel Xeon).", "Together these used 10 vCPU-minutes."]}}